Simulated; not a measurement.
{"formula": "Sn2VBr6", "space_group": "P2_1/c", "property": "magnetic ground state among collinear orders", "method": {"name": "r²SCAN+U+rVV10 (U = 1 eV on V)", "program": "dft", "known_error": "On oxides and halides with a U in our tests, it told rightly whether a magnet has a net moment or is an antiferromagnet in 158 of 184, missed measured ordered moments by 0.3 μB on average, and gave an order to 10 of 11 that really have none. Its competing phases and elements may have used any of our builds. Put on one zero, their energies agreed within 0.13 meV per atom in nine of ten, but about one magnetic run in fifty ended in another state."}, "notes": ["The moments are spins alone, and a site's is that within a sphere whose radius is about 0.4 of its atom's shortest bond.", "The values with spin–orbit coupling rest on a further run, with no atom moved and the spins started along c. All the others leave it out.", "In our tests on five chlorides and bromides, the gap in r²SCAN with a U was up to 1.5 eV too narrow."], "caution": "Some of these results are doubtful; see the notes after them.", "values": {"magnetic_order": "ferromagnetic", "kind_of_order_is_decided_in_this_method": false, "net_moment_μB_per_formula_unit": 3.0, "magnetisation_T": 0.13, "site_moments_μB": {"V": 2.56}, "with_spin_orbit": {"sizes_of_spin_moments_μB": {"V": 2.56}, "net_spin_moment_μB_per_formula_unit": 3.0}, "without_it_on_the_same_k_points": {"sizes_of_spin_moments_μB": {"V": 2.56}, "net_spin_moment_μB_per_formula_unit": 3.0}, "list_of_orders": [{"order": "parallel spins", "energy_meV_per_magnetic_atom": 0}, {"order": "spins opposed in none of the V–V pairs at 6.88 Å and half at 7.17 Å", "energy_meV_per_magnetic_atom": 0.1}, {"order": "spins opposed in none of the V–V pairs at 6.88 Å and all at 7.17 Å", "energy_meV_per_magnetic_atom": 0.2}, {"order": "spins opposed in all of the V–V pairs at 6.88 Å and all at 7.17 Å", "energy_meV_per_magnetic_atom": 0.3}]}, "structure": {"cell": {"a": 6.884, "b": 7.871, "c": 11.989, "beta": 123.94}, "sites": [["Sn", "4e", 0.3313, 0.147, 0.798], ["V", "2a", 0, 0, 0], ["Br", "4e", 0.1507, 0.0247, 0.255], ["Br", "4e", 0.2293, 0.7075, 0.0583], ["Br", "4e", 0.3642, 0.1758, 0.0434]], "relaxed_in": "r²SCAN+U+rVV10 (U = 1 eV on V)", "starting_structure": "a calculated one from the Alexandria database"}, "ground_state": {"method": "r²SCAN+U+rVV10", "program": "dft", "energy_above_hull_meV_per_atom": 9}, "notes_on_the_results": {"notes": ["By their coarse meshes of k-points, the list's energies can be several meV off.", "The lowest orders that were compared lie within 1 meV per magnetic atom of each other, so in this method the crystal would order only below about 10 K, if at all, unless other pairs of spins couple more strongly.", "The magnetic order is undecided, since the lowest states are too close to rank with confidence. One of them has opposed spins and no net moment, and the values are for another.", "This is the lowest state found from seven collinear starts. The list's distances and energies, per V, are from rougher runs with fewer k-points, on the structure relaxed from parallel spins. The gap depends on the order: in r²SCAN+U+rVV10 and on the same k-points, another state, with opposed spins and no net moment, has a gap that is 0.05 eV wider. In the rougher runs, an opposed order at +0.3 meV per V has a gap in r²SCAN+U+rVV10 that is 0.10 eV wider than parallel spins'. The list leaves out further states, from +0.3 up."]}}